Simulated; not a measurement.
{"formula": "Ni2CoS4", "space_group": "Fd-3m", "property": "magnetic ordering temperature, exchange couplings and magnons", "method": {"name": "r²SCAN linear response, with a classical Monte Carlo", "program": "The DFT code and UppASD 6.0.2"}, "notes": ["The spins are turned slightly, with all the electrons free to relax, and the energy is mapped on E = −Σ J e·e over pairs of unit vectors, so a positive J favours parallel spins.", "The Curie–Weiss temperature is much rougher than an ordering temperature, and can have the wrong sign where couplings compete.", "A coupling's neighbours are the number of such pairs that an atom of its first site has, on average.", "The remaining notes are on the crystal's structure and ground state.", "A real form can lie above another if it is made at high pressure or temperature. DFT can also misrank two forms, as r²SCAN puts rutile above anatase, and hcp Co above bcc.", "Without a U, r²SCAN can turn an insulating sulfide or selenide with moments into a metal, as r²SCAN did GaV₄S₈ in our tests, though most such metals had no gap in HSE06 either.", "r²SCAN can give a metal moments that are too large, or that the real one lacks, and can choose the wrong order."], "caution": "Some of these results are doubtful; see the notes after them.", "structure": {"origin_choice": 2, "cell": {"a": 9.505}, "sites": [["Ni", "16c", 0, 0, 0], ["Co", "8b", 0.375, 0.375, 0.375], ["S", "32e", 0.242, 0.242, 0.242]], "relaxed_in": "r²SCAN", "starting_structure": "a calculated one from the Materials Project"}, "values": {"curie_temperature_K": 715, "mean_field_temperature_K": 801, "curie_weiss_temperature_K": 801, "model_keeps_the_order": true, "magnon_bandwidth_meV": 310, "mean_spins_by_hirshfeld_partitioning_μB": {"Co": 1.94}, "chief_couplings": [{"pair": "Co–Co", "distance_Å": 4.12, "neighbours": 4, "J_meV": 16.3}, {"pair": "Co–Co", "distance_Å": 6.72, "neighbours": 12, "J_meV": 5.2}, {"pair": "Co–Co", "distance_Å": 7.88, "neighbours": 12, "J_meV": 5.6}, {"pair": "Co–Co", "distance_Å": 9.51, "neighbours": 6, "J_meV": -3.1}, {"pair": "Co–Co", "distance_Å": 11.64, "neighbours": 24, "J_meV": 0.5}, {"pair": "Co–Co", "distance_Å": 12.35, "neighbours": 16, "J_meV": 0.8}]}, "ground_state": {"method": "r²SCAN", "program": "dft", "energy_above_hull_meV_per_atom": 38, "magnetic_order": "ferrimagnetic"}, "notes_on_the_results": {"notes": ["In this calculation it is a metal. The moment on Ni (0.68 μB) counts as induced, and not as a spin. Induced moments are by Hirshfeld's partitioning. The spins of Co are given the atoms' own moments, by Hirshfeld's partitioning, since the DFT code's figure for the moment that turns with each is much smaller, or of the other sign. The magnons depend on that choice, and are rough.", "All of one atom's couplings add up to: Co +207 meV. The model fades them out between 12 and 24 Å, and each sum is of the faded ones, though the chief couplings are given whole.", "In the model this order is stable against every small turn, so no spiral, canting or other order lies lower.", "The magnons are from linear spin-wave theory without anisotropy, and the stiffness D of ħω = Dq² is 4890 meV Å². That is an exchange stiffness A of 13 pJ/m. The stiffness is for the crystal's own net moment, which is 0.38 times the sum of the model's spins. With the two so far apart, neither stiffness is given as a value. The higher magnons would be broadened by the electrons' spin flips.", "The response is on a k-mesh of 432 points, with a smearing of 0.1 eV.", "A metal's distant couplings converge slowly. In our test on 142 metals of up to 16 atoms, by the force theorem, a k-mesh 1.5 times as fine, with the couplings faded out by 36 Å, changed the mean-field temperature by a median 1%. It changed those stiffnesses and magnon speeds that we would give as values by a median 3%, and one in ten by over 14%, and it reversed the order's stability against small turns in 9 of the metals.", "The remaining notes are on the crystal's structure and ground state.", "The crystal lies 38 meV per atom above another structure of this formula, one from the Materials Project in space group Imma."]}, "run_times": {"this_property": ["r²SCAN single point (14 atoms, 4×4×4 k-mesh, spin-polarised, light settings): 5 s on 4 vCPUs (AMD EPYC).", "r²SCAN single point with exchange couplings (14 atoms, 432 k-points, spin-polarised): 3.5 min on 8 vCPUs (Intel Xeon).", "UppASD, classical Heisenberg Monte Carlo temperature scan with the model's ground state and spin waves (2 spins and 524 couplings per cell, supercells of some thousands of spins): 5.8 min on 2 vCPUs (AMD EPYC).", "Together these used 40 vCPU-minutes."]}}